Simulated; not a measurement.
{"formula": "Ba3MoO6", "space_group": "P2_1/c", "property": "orbital make-up of the electronic states", "method": {"name": "r²SCAN, with Löwdin's projections of the states", "program": "our DFT code", "known_error": "In our tests on 61 crystals, our DFT code and VASP agreed within 0.05 eV on a centre and 1 point on a share nine times in ten, but another choice of orbitals often changes a share by 10 to 60% of itself, and typically moves a centre by 0.1 eV, or by 0.3 for an early metal's d and 0.7 for a metal's p."}, "notes": ["Our DFT code projects the states on free atoms' orbitals, made orthogonal by Löwdin's method, and our own script averages over energy, so counts and shares are approximate.", "A shell's centre is the mean energy of the middle 80% of its filled states, over all its element's atoms, and its marks are the means around their 10% and 90% points. Its count includes its share of the bonds, so a formally empty shell has one too.", "What a shell has below the lowest energy that is counted, as in the 2s bands of N, O and F, is left out, so its count can be short.", "Energies are from the valence-band top, and states are counted down to −12 eV, or −17 for Ba 5p. A shell may have gaps between its marks, so its centre is a mean and needn't be a level. Weight in a distant band can pull a mark far out, and the centre too.", "The shares of the highest filled and the lowest empty state are means over any states that are degenerate with them. Those within 0.3 eV can differ, since a flatter band nearby can outweigh that state.", "The rest of the states lies in shells that aren't named, such as most elements' outer s, or in no orbital, as between the atoms. Most metals' empty p shells aren't projected on, so their neighbours' counts and shares take in part of that weight.", "The empty d shell of Ba is projected on for the shares, and not for the counts.", "The d shell of Ba is wide enough to take in part of the neighbours' states, so its weight in the filled states can be too high.", "These states are calculated without spin–orbit coupling, which would split Ba 5p.", "The remaining notes are on the crystal's structure and ground state.", "The gap in r²SCAN is typically 20 to 30% too narrow, by our tests."], "structure": {"cell": {"a": 6.138, "b": 6.291, "c": 10.621, "beta": 124.56}, "sites": [["Ba", "2a", 0, 0, 0], ["Ba", "4e", 0.259, 0.0399, 0.7477], ["Mo", "2d", 0.5, 0, 0.5], ["O", "4e", 0.2007, 0.0384, 0.2911], ["O", "4e", 0.2896, 0.6749, 0.0413], ["O", "4e", 0.3901, 0.251, 0.0583]], "relaxed_in": "r²SCAN", "starting_structure": "a calculated one from the Alexandria database"}, "values": {"filled_shells": {"Ba 5p": {"electrons_per_atom": 5.9, "centre_eV": -10.72, "lower_mark_eV": -11.2, "upper_mark_eV": -9.5}, "Mo 4d": {"electrons_per_atom": 3.4, "centre_eV": -3.71, "lower_mark_eV": -4.2, "upper_mark_eV": -3.4}, "O 2p": {"electrons_per_atom": 5.1, "centre_eV": -1.65, "lower_mark_eV": -3.9, "upper_mark_eV": -0.3}}, "shares_within_0.3_eV_of_the_valence_band_top_percent": {"O 2p": 94, "Ba 5d": 3, "the rest": 3}, "shares_within_0.3_eV_of_the_conduction_band_bottom_percent": {"Mo 4d": 59, "Ba 5d": 18, "O 2p": 18, "the rest": 4}, "shares_of_the_highest_filled_state_percent": {"O 2p": 95, "Ba 5d": 1, "the rest": 3}, "shares_of_the_lowest_empty_state_percent": {"Mo 4d": 59, "Ba 5d": 23, "O 2p": 13, "the rest": 4}}, "ground_state": {"method": "r²SCAN", "program": "our DFT code", "energy_above_hull_meV_per_atom": 23, "magnetic_order": "none"}, "notes_on_the_results": {"notes": ["The highest energy at which Ba 5p holds most of the states is −10.09 eV, and the next band begins 5.70 eV above that."]}, "run_times": {"this_property": ["Our DFT code, r²SCAN single point with density of states, 2 runs (20 atoms, 48 k-points, 567-point k-mesh for the density of states): 31 to 32 s each on 16 vCPUs (AMD EPYC).", "Of these, the runs added for the analysis of the shells (methods run: r²SCAN) used 8.3 vCPU-minutes.", "Of these, the runs added for the analysis of the band edges (methods run: r²SCAN) used 8.5 vCPU-minutes.", "A calculation may also rest on runs that weren't added for it."]}}